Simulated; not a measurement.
{"formula": "Rb4HCl2F", "space_group": "P2/m", "property": "band gap", "method": {"name": "HSE06, without phonons or spin–orbit coupling, but for the values that name the coupling", "program": "dft"}, "notes": ["Coordinates of k are in the reciprocal axes of the conventional cell."], "values": {"band_gap_eV": 5.04, "gap_type": "indirect", "valence_top_at": "zone-boundary point k = (0.5, 0.5, 0)", "conduction_bottom_at": "zone-boundary point k = (0.5, 0, 0)", "least_direct_gap_eV": 5.25, "least_direct_gap_at": "zone-boundary point k = (0, 0, 0.5)", "band_gap_with_spin_orbit_eV": 5.04}, "structure": {"cell": {"a": 7.492, "b": 4.329, "c": 7.576, "beta": 109.23}, "sites": [["Rb", "2m", 0.2683, 0, 0.7856], ["Rb", "2n", 0.2468, 0.5, 0.2173], ["H", "1a", 0, 0, 0], ["Cl", "1f", 0, 0.5, 0.5], ["Cl", "1g", 0.5, 0, 0.5], ["F", "1e", 0.5, 0.5, 0]], "relaxed_in": "r²SCAN+rVV10", "starting_structure": "a calculated one from the Alexandria database"}, "ground_state": {"method": "r²SCAN+rVV10", "program": "dft", "energy_above_hull_meV_per_atom": 27, "band_gap_eV": 4.3, "magnetic_order": "none"}, "notes_on_the_results": {"notes": ["Spin–orbit coupling doesn't change the gap in r²SCAN on this structure, and so is taken not to change HSE06's."], "on_the_method": {"known_error": "In our tests on ten ionic halides to which it gave 4 to 6 eV, HSE06 was 1.1 to 2.6 eV narrower than the measured band gap."}}, "run_times": {"this_property": ["HSE06 single point with band energies (8 atoms, 45 k-points, bands at 10 k-points): 11 s on 16 vCPUs (Intel Xeon).", "r²SCAN single point, 2 runs (8 atoms): 7 s (48 k-points) and 12 s (168 k-points) on 4 vCPUs (Intel Xeon).", "r²SCAN single point with band energies, 3 runs (8 atoms, 48 k-points): from 8 s (bands at 10 k-points) to 12 s (bands at 47 k-points) on 4 vCPUs (Intel Xeon), summing to 29 s.", "r²SCAN+SOC single point with band energies (8 atoms, 48 k-points, with a search for the band edges over many further k-points): 9 s on 16 vCPUs (Intel Xeon).", "Together these used 8.5 vCPU-minutes.", "Of these, the runs added for a study of the band edges with spin–orbit coupling (methods run: r²SCAN, r²SCAN+SOC) used 5.6 vCPU-minutes.", "A calculation may also rest on runs that weren't added for it."]}}